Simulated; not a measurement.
{"formula": "YIr", "space_group": "Pm-3m", "property": "phonon spectrum", "method": {"name": "harmonic phonons by finite displacements in r²SCAN", "program": "The DFT code for the forces and phonopy 4.13 for the interpolation, with our own scripts for the force constants and sums", "known_error": "In our tests on crystals that r²SCAN makes magnetic metals, the highest optical frequency at Γ, without any longitudinal shift, was typically 4% from the measured one and at worst 19% (12 crystals), but it gave a stable ferromagnet (hcp Co) a large imaginary mode in two programs."}, "notes": ["The force constants are from frozen waves at 6 distinct wavevectors, on a superlattice that is at least 6 Å across.", "Its magnetic state has less symmetry than its space group, as has any distortion that comes with it, which can split modes, and where it makes two kinds of one named point, the softer is listed.", "The electrons are smeared by 0.15 eV, which weakens any anomaly that comes from the Fermi surface.", "On a superlattice under 10 Å across the displacements may be off by 5% or more, since it has few of the long waves on which they rest.", "The sums over the modes are given whether or not the crystal survives to each temperature, and leave out anharmonicity, thermal expansion, the electrons' part and the spins' part.", "The k-points can move a metal's low modes far: in our tests a denser mesh raised one by half in one metal, and made a large imaginary one real in another.", "The spectrum is that of this magnetic state, and weak moments that the real metal lacks could hide an instability.", "An instability that the Fermi surface causes between the calculated wavevectors could be missed, as could a weak one to a uniform strain.", "The Debye temperature is that of a Debye spectrum with the same mean frequency, and can lie far from the usual one, which rests on the sound waves.", "The dispersion's lines are in the reciprocal axes of the conventional cell, and run from Γ up to the wave that doubles the primitive cell. A point with * is interpolated, which is least sure for the lowest branches, and can make a real mode imaginary. On a superlattice under 10 Å across, a low mode with * can be off by half or more, as one was in our test of HfVGe. The moments make some equivalent directions unlike. Each line is only one of those, and its indices don't say which.", "The values leave out spin–orbit coupling."], "caution": "Some of these results are doubtful; see the notes after them.", "values": {"has_imaginary_modes": false, "highest_frequency_cm-1": 236, "optical_frequencies_at_gamma_cm-1": [146, 148, 148], "frequencies_at_zone_boundary_cm-1": {"M": [81, 81, 104, 117, 199, 199], "X": [96, 97, 105, 111, 114, 231], "R": [104, 106, 106, 197, 197, 204]}, "dispersion_cm-1": {"(ζ, 0, 0)": {"ζ = 0": [0, 0, 0, 146, 148, 148], "ζ = 1/8*": [29, 30, 51, 144, 145, 160], "ζ = 1/4*": [56, 58, 84, 135, 137, 190], "ζ = 3/8*": [81, 82, 100, 123, 125, 219], "ζ = 1/2": [96, 97, 105, 111, 114, 231]}, "(ζ, ζ, 0)": {"ζ = 0": [0, 0, 0, 146, 148, 148], "ζ = 1/8*": [41, 47, 65, 141, 153, 160], "ζ = 1/4*": [73, 76, 95, 129, 172, 182], "ζ = 3/8*": [81, 89, 99, 118, 192, 196], "ζ = 1/2": [81, 81, 104, 117, 199, 199]}, "(ζ, ζ, ζ)": {"ζ = 0": [0, 0, 0, 146, 148, 148], "ζ = 1/8*": [55, 55, 76, 148, 156, 157], "ζ = 1/4*": [87, 87, 97, 168, 173, 175], "ζ = 3/8*": [98, 101, 101, 188, 189, 195], "ζ = 1/2": [104, 106, 106, 197, 197, 204]}}, "density_of_states": {"bin_width_cm-1": 20, "percent_of_modes": [0, 1, 2, 6, 34, 9, 9, 10, 8, 12, 8, 1]}, "mean_frequency_cm-1": 129, "mean_frequency_by_element_cm-1": {"Y": 162, "Ir": 96}, "debye_temperature_of_the_mean_frequency_K": 248, "widest_gap_cm-1": 0, "zero_point_energy_meV_per_atom": 24.0, "vibrational_free_energy_meV_per_atom": {"50 K": 23, "100 K": 18, "200 K": -5, "298 K": -40, "600 K": -192, "1000 K": -452}, "vibrational_entropy_J_per_K_mol_atoms": {"50 K": 4.7, "100 K": 14.8, "200 K": 29.5, "298 K": 38.9, "600 K": 56.0, "1000 K": 68.7}, "isochoric_heat_capacity_J_per_K_mol_atoms": {"50 K": 10.0, "100 K": 18.7, "200 K": 23.1, "298 K": 24.1, "600 K": 24.7, "1000 K": 24.9}, "isochoric_specific_heat_at_298_K_J_per_g_K": 0.171, "mean_on_site_force_constant_N_per_m": {"Y": 146, "Ir": 110}, "rms_displacement_along_one_axis_at_298_K_Å": {"Y": 0.068, "Ir": 0.071}, "rms_displacement_along_one_axis_at_0_K_Å": {"Y": 0.036, "Ir": 0.031}}, "structure": {"cell": {"a": 3.417}, "sites": [["Y", "1a", 0, 0, 0], ["Ir", "1b", 0.5, 0.5, 0.5]], "relaxed_in": "r²SCAN", "starting_structure": "a measured one from the Crystallography Open Database"}, "ground_state": {"method": "r²SCAN", "program": "dft", "energy_above_hull_meV_per_atom": 0, "magnetic_order": "antiferromagnetic", "kind_of_order_is_decided_in_this_method": false}, "notes_on_the_results": {"notes": ["The zone's boundary is listed only where a wave doubles the cell. The softest mode there has 93% of its kinetic energy on Ir. Ir moves furthest.", "The spectrum has no gap wider than 6 cm⁻¹.", "It's calculated as a metal, without LO–TO splitting, so if the real crystal has a gap, the top of each band of modes may be too low.", "The forces are those of its calculated antiferromagnetic order at 0 K.", "The remaining notes are on the crystal's structure and ground state.", "The magnetic order is undecided, since the lowest states are too close to rank with confidence. DFT often gives a metal weak moments that the real one lacks, so this one's may not be real.", "In its magnetic order, a distortion strains the crystal by up to 0.9%, which is averaged out in the structure that is given."]}, "run_times": {"this_property": ["r²SCAN single point (4 atoms, 2,744 k-points, spin-polarised): 46 s on 4 vCPUs (Intel Xeon).", "r²SCAN single point, 10 runs (spin-polarised): from 36 s (4 atoms, 2,744 k-points) to 3.2 min (8 atoms, 1,372 k-points) on 16 vCPUs, summing to 14 min.", "phonopy, phonon spectrum and thermal properties from given force constants (2 atoms): 2 s on 4 vCPUs (Intel Xeon).", "phonopy, phonon density of states from given force constants (2 atoms): 2 s on 4 vCPUs (Intel Xeon).", "phonopy, phonon dispersion from given force constants (2 atoms): 1 s on 4 vCPUs (Intel Xeon).", "Together these used 3.9 vCPU-hours."]}}